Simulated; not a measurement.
{"formula": "PbBrCl", "space_group": "Pnma", "property": "dielectric response", "method": {"name": "r²SCAN perturbation theory for the field, and r²SCAN+rVV10 finite displacements for the vibrations, at 0 K", "program": "dft", "known_error": "In our tests of r²SCAN on salts of Pb or Bi, without spin–orbit coupling, the static permittivity was typically 17% from the measured one and up to 68% (12 crystals), and no electronic permittivity under 10 was compared with a measurement."}, "notes": ["The indices and the reflectance, at normal incidence, hold well below the gap and above the vibrations, and the polarisability is by Clausius and Mossotti's relation. A single permittivity is a mean over directions, and the single index and the reflectance follow from the mean electronic permittivity. The principal indices are listed lowest first, and the birefringence is their spread.", "Tensors have x along a and y in the plane of a and b, and a Born tensor is that of the atom at its site's listed position, with a row for each direction of the field.", "The listed frequencies are harmonic, at Γ and transverse, with each degenerate set given once. Stability away from Γ wasn't calculated.", "The remaining notes are on the crystal's structure and ground state.", "Without spin–orbit coupling, the gap in r²SCAN+rVV10 of a halide of Tl or Pb is typically about 10% too narrow.", "With spin–orbit coupling a gap in r²SCAN+rVV10 is usually too narrow, so it needn't be nearer the real one than the gap without."], "caution": "The crystal's structure or ground state is in some doubt; see the notes after the results.", "structure": {"cell": {"a": 7.755, "b": 4.572, "c": 9.179}, "sites": [["Pb", "4c", 0.247, 0.25, 0.1045], ["Br", "4c", 0.4719, 0.25, 0.8318], ["Cl", "4c", 0.3585, 0.25, 0.4318]], "relaxed_in": "r²SCAN+rVV10", "starting_structure": "a calculated one from the Materials Project"}, "values": {"static_permittivity": 45.9, "electronic_permittivity": 5.43, "ionic_permittivity": 40.4, "refractive_index": 2.33, "principal_refractive_indices": [2.296, 2.337, 2.357], "birefringence": 0.062, "reflectance_below_the_gap": 0.16, "electronic_polarisability_Å3_per_formula_unit": 11.6, "static_permittivity_tensor": [[58.9, 0, 0], [0, 50.2, 0], [0, 0, 28.5]], "electronic_permittivity_tensor": [[5.46, 0, 0], [0, 5.56, 0], [0, 0, 5.27]], "born_charges_e": [{"site": "Pb", "mean": 3.82, "tensor": [[3.83, 0, -0.02], [0, 3.99, 0], [-0.02, 0, 3.64]]}, {"site": "Br", "mean": -1.86, "tensor": [[-1.98, 0, 0.07], [0, -1.9, 0], [-0.03, 0, -1.7]]}, {"site": "Cl", "mean": -1.96, "tensor": [[-1.85, 0, 0.39], [0, -2.09, 0], [0.21, 0, -1.93]]}], "infrared_active_frequencies_cm-1": [36, 42, 49, 64, 73, 86, 94, 137, 153, 160, 169, 199], "permittivity_that_each_adds": [2.38, 15.6, 14.3, 3.15, 1.86, 1.7, 0.1, 0.16, 0.21, 0.58, 0.28, 0.08], "other_optical_frequencies_cm-1": [26, 27, 34, 35, 58, 73, 82, 83, 85, 89, 89, 96, 104, 117, 148, 154, 171, 176, 181, 184, 188], "highest_polar_longitudinal_frequency_cm-1": 210}, "ground_state": {"method": "r²SCAN+rVV10", "program": "dft", "energy_above_hull_meV_per_atom": 0, "magnetic_order": "none"}, "notes_on_the_results": {"notes": ["Of the 40.4 that the ions add to the mean permittivity, 15.6 comes from the vibration at 42 cm⁻¹ (kinetic energy 51% Br and 39% Pb) and 14.3 from that at 49 cm⁻¹ (59% Br and 34% Pb). The lowest vibration that adds 0.1 or more is at 36 cm⁻¹ (73% Pb and 21% Br), and adds 2.38. The polar vibrations' mean frequency, weighted by what each adds and taken over inverse squares, is 47 cm⁻¹.", "The lowest optical vibration's kinetic energy is 99% Pb, and the highest one's 82% Cl and 13% Br.", "The structure's symmetry forbids piezoelectricity.", "The remaining notes are on the crystal's structure and ground state.", "Learned potentials relaxed some other structures of this formula and put them higher, and DFT didn't calculate them, so one may still be lower."]}, "run_times": {"this_property": ["r²SCAN+rVV10 finite-difference Γ-point phonons with their ground state (12 atoms, 45 k-points): 43 s on 16 vCPUs (AMD EPYC).", "r²SCAN DFPT permittivity and Born charges with their ground state (12 atoms, 45 k-points, further k-points of its own for the field's response): 15 s on 16 vCPUs (AMD EPYC).", "Together these used 15 vCPU-minutes."]}}